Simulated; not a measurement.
{"formula": "K2PdSe10", "space_group": "Pbam", "property": "relaxed structure and ground state", "method": {"name": "rVV10", "program": "VASP 6.6.1", "in_general": "The crystal is relaxed with density functional theory in VASP, a plane-wave PAW code, using rVV10, a nonlocal van der Waals functional, with spin. DFT starts from a learned potential's guess (PET-MAD or PET-OMat) where that lies near the starting structure, and from the starting structure too where the guess goes far. A few collinear magnetic orders are tried wherever a moment survives, and the relaxation keeps the starting symmetry unless such an order lowers it. All this is at 0 K, for perfectly ordered crystals, without zero-point energy, spin–orbit coupling or a Hubbard U. VASP gives the energies, forces and stresses, and our own optimiser moves the atoms and the cell, with the stress corrected for the finite cutoff."}, "values": {"volume_Å3_per_atom": 29.66, "density_g_per_cm3": 4.2, "formation_energy_eV_per_atom": -0.365, "band_gap_eV": 0.55, "least_direct_gap_eV": 0.55, "magnetic_order": "none"}, "structure": {"cell": {"a": 8.348, "b": 16.537, "c": 11.171}, "sites": [["K", "4g", 0.2188, 0.1217, 0], ["K", "4h", 0.2404, 0.3889, 0.5], ["Pd", "4e", 0, 0, 0.2517], ["Se", "4g", 0.1388, 0.41, 0], ["Se", "4h", 0.1729, 0.1799, 0.5], ["Se", "8i", 0.0331, 0.851, 0.234], ["Se", "8i", 0.1488, 0.6541, 0.3316], ["Se", "8i", 0.1957, 0.3206, 0.1668], ["Se", "8i", 0.2032, 0.516, 0.2684]], "relaxed_in": "rVV10", "starting_structure": "a measured one from the Crystallography Open Database", "before_relaxation": {"space_group": "Pbam", "cell": {"a": 8.293, "b": 16.432, "c": 10.987}, "sites": [["K", "4g", 0.2224, 0.1256, 0], ["K", "4h", 0.2329, 0.3881, 0.5], ["Pd", "4e", 0, 0, 0.2515], ["Se", "4g", 0.1464, 0.4106, 0], ["Se", "4h", 0.1729, 0.1763, 0.5], ["Se", "8i", 0.0353, 0.8535, 0.2322], ["Se", "8i", 0.1555, 0.6524, 0.3329], ["Se", "8i", 0.1992, 0.3249, 0.1666], ["Se", "8i", 0.2083, 0.5175, 0.2692]]}}, "measured": ["The calculation began from the structure of COD 8107492 (Kim, Zeitschrift für Kristallographie - New Crystal Structures, 2023, doi:10.1515/ncrs-2023-0081)."], "notes_on_the_results": {"notes": ["Relaxed K₂PdSe₁₀: space group Pbam, 52 atoms in the primitive cell, 29.66 Å³ per atom, 4.20 g/cm³", "Neighbours: K1 has 10 Se at 3.39 to 3.90 Å and 2 Pd at 3.91 Å [2 more Se at 4.50 Å]. K2 has 10 Se at 3.35 to 3.91 Å [2 more Se at 4.41 Å]. Pd has 4 Se (2 at 2.49 and 2 at 2.50 Å) [PdSe₄ square]. Se1, Se2, Se4 and Se5 have 2 Se at 2.42 to 2.44 Å (100 to 107° apart) and 2 K at 3.50 to 3.91 Å. Se3 and Se6 have 1 Se at 2.43 to 2.44 Å, 1 Pd at 2.49 to 2.50 Å (Se–Se–Pd 108 to 109°) and 2 K at 3.35 to 3.58 Å.", "DFT ends in this structure both from the starting structure and from a learned potential's guess.", "Formation energy: −0.365 eV per atom, from bcc K (space group Im-3m), fcc Pd (space group Fm-3m, ferromagnetic in rVV10, unlike the real metal) and trigonal Se (space group P3_121).", "Magnetism: no moments survive from a start with parallel spins.", "Band gap (rVV10): 0.55 eV, direct, at Γ."]}, "run_times": {"this_calculation": ["The learned potential PET-MAD, first guess at the structure, which DFT may not use (52 atoms): 24 s on 4 vCPUs (AMD EPYC).", "VASP, rVV10 single point, 5 runs (52 atoms): from 7.7 min (4 k-points, spin-polarised, light settings) to 24 min (32 k-points) on 32 vCPUs, summing to 78 min.", "The learned potential PET-OMat, finite-difference Hessian to precondition DFT's relaxation, 2 runs (52 atoms): 18 to 20 s each on 4 vCPUs (AMD EPYC).", "VASP, rVV10 relaxation, 2 runs (52 atoms): 12 min (4 k-points, 4 steps) and 37 min (8 k-points, 5 steps) on 32 vCPUs (AMD EPYC).", "VASP, rVV10 single point with band energies (52 atoms, 18 k-points, bands at 40 k-points): 40 min on 32 vCPUs (AMD EPYC).", "Together these used 89 vCPU-hours."]}}